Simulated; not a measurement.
{"formula": "Cs2KMnCl6", "space_group": "I4/mmm", "property": "effective masses", "method": {"name": "r²SCAN+U+rVV10 without spin–orbit coupling or phonons, as the bare bands' conductivity masses, averaged over each edge's carriers at 300 K", "program": "The DFT code and BoltzTraP2 26.3.1", "known_error": "We have no test on magnets, whose masses depend strongly on the functional and the U."}, "notes": ["A carrier's mass is the harmonic mean over directions.", "The distance to the next band is the least at one k-point, among the states within 0.1 eV of the edge.", "A density-of-states mass is that of one band with both spins which would hold as many carriers.", "The moments are held in their order, which a real crystal may have lost at 300 K. Another order, even of nearly the same energy, can halve or double a heavy mass.", "These masses can depend strongly on the U, and with the same U two codes differed by a quarter in one of our tests. Real carriers in such a crystal may hop as small polarons, which are left out.", "Coordinates of k are in the reciprocal axes of the conventional cell.", "The remaining notes are on the crystal's structure and ground state.", "In our tests on five chlorides and bromides, the gap in r²SCAN with a U was up to 1.5 eV too narrow.", "r²SCAN+U+rVV10 can choose the wrong magnetic order, or give one to a crystal that really has none."], "caution": "Some of these results are doubtful; see the notes after them.", "structure": {"cell": {"a": 7.406, "c": 10.983}, "sites": [["Cs", "4d", 0, 0.5, 0.25], ["K", "2a", 0, 0, 0], ["Mn", "2b", 0, 0, 0.5], ["Cl", "4e", 0, 0, 0.2661], ["Cl", "8h", 0.2795, 0.2795, 0]], "relaxed_in": "r²SCAN+U+rVV10 (U = 1.7 eV on Mn)", "starting_structure": "a calculated one from the Open Quantum Materials Database"}, "values": {"electron_mass_mₑ": 1.6, "electron_masses_by_direction_mₑ": {"in the ab plane": 1.1, "along c": 34}, "electron_density_of_states_mass_mₑ": 1.9, "effective_density_of_conduction_states_at_300_K_per_cm3": 6.6e+19, "conduction_bottom_at": "zone-boundary point k = (0.5, 0.5, 0.5)", "distance_to_the_next_conduction_band_of_its_spin_eV": "over 5", "distance_to_the_conduction_bottom_of_the_other_spin_eV": 2.61, "hole_mass_mₑ": 2.3, "hole_masses_by_direction_mₑ": {"in the ab plane": 12, "along c": 0.89}, "hole_density_of_states_mass_mₑ": 5.8, "effective_density_of_valence_states_at_300_K_per_cm3": 3.5e+20, "valence_top_at": "zone-boundary point k = (0.5, 0, 0.5)", "distance_to_the_next_valence_band_of_its_spin_eV": 0.57, "distance_to_the_valence_top_of_the_other_spin_eV": 0.61}, "ground_state": {"method": "r²SCAN+U+rVV10", "program": "dft", "energy_above_hull_meV_per_atom": 13, "magnetic_order": "ferromagnetic", "kind_of_order_is_decided_in_this_method": false}, "notes_on_the_results": {"notes": ["Electrons, whose edge lies at the zone-boundary point k = (0.5, 0.5, 0.5): 1.08 mₑ in the ab plane and 34.3 along c, with a harmonic mean of 1.60. Their density-of-states mass, that of one band with both spins which would hold as many carriers as all their valleys do, is 1.91 mₑ. At the edge's own wavevector, the next band of its spin lies 6.83 eV higher. Among the states within 0.1 eV of the edge, that vertical distance falls to about 6.00 eV. The other spin's edge lies about 2.61 eV higher.", "The gap of these bands, 0.54 eV, is well under HSE06's, 1.67, but HSE06 can overstate the gaps of such compounds, so either may be the nearer.", "The real crystal may be a metal, without these band edges.", "The remaining notes are on the crystal's structure and ground state.", "The magnetic order is undecided, since the lowest states are too close to rank with confidence. The spins lie 7.4 Å or more apart and hardly couple, so they would be paramagnetic at all but the lowest temperatures.", "The gap depends on the order: in r²SCAN+U+rVV10 and on the same k-points, another state, with opposed spins and no net moment, has a gap that is 0.11 eV wider."]}, "run_times": {"this_property": ["r²SCAN+U+rVV10 single point with band energies, 5 runs (10 atoms, 128 k-points, spin-polarised): from 16 s (bands at 27 k-points) to 58 s (bands at 320 k-points) on 16 vCPUs (Intel Xeon), summing to 3.0 min.", "BoltzTraP2, band interpolation and Boltzmann transport (10 atoms, 2 bands, 403 irreducible k-points): 3 s on 4 vCPUs (Intel Xeon).", "Together these used 49 vCPU-minutes."]}}